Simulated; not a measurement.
{"fragment": "N", "formula": "N", "face": "RuAl(100)", "about": "Part of a network of reactions for the thermal atomic layer deposition of RuAl on itself. The slab was cut from the crystal at rev-vdW-DF2's lattice (a = 2.993 Å), and is 8.8 Å thick, with its lowest 57% of atoms held and Al outermost. In rev-vdW-DF2 it had the lowest surface energy of 8 endings of 5 low-index faces that aren't polar, each in its smallest cell, at chemical potentials midway between those of the film's equilibria with its two neighbouring solids. In rev-vdW-DF2's tests of this slab with Cl, CO and an adatom, a finer k-mesh than the energies' moved an energy of adsorption by up to 0.02 eV (0.9%), a wider cell (where the site was the same) by 0.02 eV (0.9%), and more held layers by 0.02 eV (1.2%), where the percentages are of those energies' mean size.", "method": "Plane-wave PAW DFT. rev-vdW-DF2 made the structures and vibrations, from starts that learned potentials proposed, and r²SCAN+rVV10, optB88-vdW and RPBE are single points on those structures. optB88-vdW is close kin to rev-vdW-DF2, so their agreement shows little, and RPBE has no dispersion, so it binds large fragments too weakly. A star marks what is adsorbed. Each fragment is alone in its cell on a clean face, where a film that grows is crowded and rough. Energies are electronic, with no zero-point energy unless they say so. The slab is Al48Ru36, with its lowest 48 atoms held, in a cell of 1.07 nm² by 22.5 Å, with a dipole correction. Its k-mesh is 2×2 shifted for structures and 3×3 for energies, which are extrapolated from a Gaussian smearing of 0.2 eV. Each energy had a search for lower electronic states. rev-vdW-DF2's also tested for a magnet, and the other methods have spin only where it found one. Free molecules and solids were relaxed in rev-vdW-DF2 too, in cells and meshes of their own, and each method has one cutoff for them and the slab. Atoms count as bonded within 1.22 times the sum of their covalent radii plus 0.1 Å, and hollows of different stacking aren't told apart. Wavenumbers are with the slab held still, so by the reduced mass the stretch of a bond to one of its atoms is too low, by up to about half where that atom is much the lighter.", "search": "The learned potential PET-MAD relaxed 32 starts, which were made by docking it at random sites. Another learned potential relaxed 48 more starts. DFT relaxed 2 of the proposed structures.", "known_errors": ["Against 9 binding energies of H, O and small molecules on Ru, Rh and Ir, derived from measurements, the mean absolute error was 0.33 eV (29% of the mean size) in rev-vdW-DF2, 0.49 (43%) in r²SCAN+rVV10, 0.33 (29%) in optB88-vdW and 0.29 (25%) in RPBE. In rev-vdW-DF2, all of them were too strong. RPBE's error is mostly that of NH₃ and two alkanes, which it binds too weakly or not at all. In rev-vdW-DF2, 7 differences between them of over 0.2 eV (0.61 on average) were 25% off, and 100% had the right sign. So rev-vdW-DF2 missed our pass mark (0.2 eV and 25%, with differences under 50% off and 85% right in sign). Trends between faces are barely tested. No measured case had a halogen, a precursor or a large ligand, or was on Mo or a compound.", "A random 75 early fragments were searched again, about three times as hard and from another seed. In rev-vdW-DF2 that found a state over 0.1 eV lower (3% of a mean formation energy) in 6 of them, by at most 0.8 eV. The larger ones among them had had about 50 to 65 starts on PET-MAD, where later ones have 112."], "formation_energy_eV": {"reaction": "NH3(g) → N* + 1.5 H2(g)", "rev-vdW-DF2": 0.23, "r²SCAN+rVV10": 0.46, "optB88-vdW": 0.11, "RPBE": 0.54, "range": "0.43 eV, 128% of their mean size (0.35 eV without RPBE)", "signs": "agree"}, "in_rev-vdW-DF2": {"bonded": "N to 4 Al and 1 Ru", "bonds_to_the_slab_Å": {"N1–Al(s)": [2.04, 2.04, 2.04, 2.04], "N1–Ru(s)": [2.33]}, "bader_charge_e": -2.19, "work_function_eV": {"clean": 3.36, "with_it": 3.62}, "d_band_centre_of_the_bonded_atoms_when_clean_eV": -1.24, "largest_move_of_a_slab_atom_Å": 0.31, "wavenumbers_cm-1": "357 360 422", "poses_and_their_eV_above_it_on_the_structures_mesh": [["N to 4 Al and 1 Ru", 0.0], ["N to 2 Al and 2 Ru", 0.4]], "structure_Å": "N1 0.00 0.00 0.76; Ru(s) 0.00 0.00 -1.57; Al(s) -1.89 -0.38 0.08; Al(s) -0.38 1.89 0.08; Al(s) 1.89 0.38 0.08; Al(s) 0.38 -1.89 0.08"}, "run_times": ["a search for a fragment's poses with the learned potential PET-MAD (85 atoms): 51 s on 16 vCPUs (AMD EPYC).", "relaxations with a learned potential, and not DFT (85 atoms): 4 s on one shared H100.", "rev-vdW-DF2 relaxation of a slab, 3 runs (84 to 85 atoms): 28 to 52 s each on 16 vCPUs (AMD EPYC).", "rev-vdW-DF2 single point on a slab, with a search for lower electronic states, 3 runs (84 to 85 atoms): 15 to 194 s each on 16 vCPUs (AMD EPYC).", "r²SCAN+rVV10 single point on a slab, with a search for lower electronic states, 2 runs (84 to 85 atoms): 89 to 132 s each on 16 vCPUs (AMD EPYC).", "optB88-vdW single point on a slab, with a search for lower electronic states, 2 runs (84 to 85 atoms): 25 to 41 s each on 16 vCPUs (AMD EPYC).", "RPBE single point on a slab, with a search for lower electronic states, 2 runs (84 to 85 atoms): 26 to 38 s each on 16 vCPUs (AMD EPYC).", "rev-vdW-DF2 force constants of an adsorbate by finite differences in the DFT code (85 atoms): 72 s on 16 vCPUs (AMD EPYC)."]}